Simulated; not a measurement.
{"formula": "CuRh5Se8", "space_group": "F-43m", "property": "electric field gradients and quadrupole couplings", "method": {"name": "r²SCAN", "program": "dft", "known_error": "In our tests on 74 crystals, none a known magnet or with a U, 83 quadrupole couplings lay typically 10% from the measured ones, but small ones can be far off, and in four salts with nearly degenerate d orbitals Fe's Mössbauer splittings were mostly 1.6 to 3 times too large."}, "notes": ["The gradients are for atoms at rest. Vzz is the tensor's principal value of largest size. A site's number counts its element's sites in the structure's order.", "The gradients are those of the magnetic state, whose order, uneven filling of the orbitals or slight distortion can give a site a gradient or an asymmetry that the structure's symmetry forbids. Where it makes a site's atoms differ, the largest is given."], "caution": "Some of these results are doubtful; see the notes after them.", "structure": {"cell": {"a": 10.311}, "sites": [["Cu", "4a", 0, 0, 0], ["Rh", "4c", 0.25, 0.25, 0.25], ["Rh", "16e", 0.6262, 0.6262, 0.6262], ["Se", "16e", 0.3839, 0.3839, 0.3839], ["Se", "16e", 0.866, 0.866, 0.866]], "relaxed_in": "r²SCAN", "starting_structure": "a calculated one from the Alexandria database"}, "values": {"sites": {"Cu": {"Vzz_1e21_V_per_m2": null}, "Rh1": {"Vzz_1e21_V_per_m2": 1.65, "asymmetry": 0.0, "Vzz_axis": "along ⟨100⟩"}, "Rh2": {"Vzz_1e21_V_per_m2": -4.16, "asymmetry": 0.18, "Vzz_axis": "along ⟨111⟩"}, "Se1": {"Vzz_1e21_V_per_m2": 5.47, "asymmetry": 0.06}, "Se2": {"Vzz_1e21_V_per_m2": null}}}, "ground_state": {"method": "r²SCAN", "program": "dft", "energy_above_hull_meV_per_atom": 28, "magnetic_order": "antiferromagnetic"}, "notes_on_the_results": {"notes": ["In 10²¹ V/m², Vzz comes out as −0.16 (asymmetry 0.00) at Cu and −1.52 (asymmetry 0.45) at Se2. That isn't given as a value, since it changes much with the k-points.", "By Löwdin's projections, Rh1's d orbitals hold 8.26 electrons, and dxy + dx²−y² − (dxz + dyz)/2 − dz² is +0.16, with z along the axis of Vzz; Rh2's d orbitals hold 8.16 electrons, and dxy + dx²−y² − (dxz + dyz)/2 − dz² is −0.09, with z along the axis of Vzz. These counts move charge from anions to cations, so they compare only between sites with like neighbours, and to about 0.03 electron. A positive imbalance makes Vzz more positive, but uneven p orbitals, which aren't counted, often outweigh it.", "The structure's symmetry would allow no gradient at Rh1, but the magnetic order, or a distortion too slight to be shown, breaks that symmetry.", "At Se1, a coarser mesh of k-points may change the gradient by up to a quarter, or by 0.04 × 10²¹ V/m² where it is small.", "The remaining notes are on the crystal's structure and ground state.", "Only some starts reach its moments, and DFT often gives such a metal moments that the real one lacks, so this one's may not be real.", "In its magnetic order, a distortion strains the crystal by up to 1.5% and shifts atoms by up to 0.06 Å, which is averaged out in the structure that is given."]}, "run_times": {"this_property": ["r²SCAN single point with electric field gradients, 2 runs (28 atoms, spin-polarised): 72 s (96 k-points) and 2.6 min (245 k-points) on 16 vCPUs (AMD EPYC).", "r²SCAN single point (28 atoms, 216 k-points, spin-polarised): 2.4 min on 16 vCPUs (AMD EPYC).", "Together these used 99 vCPU-minutes."]}}